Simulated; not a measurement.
{"formula": "CsAuI3", "space_group": "I4/mmm", "property": "band gap under pressure", "method": {"name": "r²SCAN+rVV10, from cells of slightly less and more volume with the shape and atoms relaxed, at 0 K", "program": "dft", "known_error": "In our tests of r²SCAN on nine mostly stiff crystals without moments, the gap's dE/d ln V was on average 1.0 eV from the measured one and its dE/dP 7 meV per GPa, though a soft crystal's error per GPa can be many times that."}, "notes": ["The slopes leave out spin–orbit coupling, which can change them."], "caution": "The crystal's structure or ground state is in some doubt; see the notes after the results.", "values": {"gap_slope_with_pressure_meV_per_GPa": -276, "gap_slope_with_log_volume_eV": 4.51, "least_direct_gap_slope_with_log_volume_eV": 4.27, "hydrostatic_bulk_modulus_GPa": 16.3}, "structure": {"cell": {"a": 8.216, "c": 11.992}, "sites": [["Cs", "4d", 0, 0.5, 0.25], ["Au", "2a", 0, 0, 0], ["Au", "2b", 0, 0, 0.5], ["I", "4e", 0, 0, 0.2183], ["I", "8h", 0.2689, 0.2689, 0]], "relaxed_in": "r²SCAN+rVV10", "starting_structure": "a measured one from the Crystallography Open Database"}, "ground_state": {"method": "r²SCAN+rVV10", "program": "dft", "energy_above_hull_meV_per_atom": 0, "band_gap_eV": 0.54, "band_gap_with_spin_orbit_eV": 0.49, "magnetic_order": "none"}, "notes_on_the_results": {"notes": ["With 2% less and more volume (steps of 0.02 in ln V), and the shape and atoms relaxed, the pressure changes by +0.35 and −0.31 GPa, which is a bulk modulus of 16.3 GPa. Each 1% of volume changes a by 0.31% and c by 0.38%.", "The r²SCAN+rVV10 gap changes by −92 meV when squeezed and by +88 meV when stretched, so dE/d ln V is 4.51 eV and dE/dP is −276.4 meV per GPa.", "The least direct gap changes by −87 meV when squeezed and by +84 meV when stretched, so its dE/d ln V is 4.27 eV and its dE/dP is −261.5 meV per GPa.", "The remaining notes are on the crystal's structure and ground state.", "Only estimates put some other structures of this formula higher, so one may still be lower. They rest partly on a stored DFT result in the DFT code's r²SCAN, shifted by a fit to the scale of the DFT code's r²SCAN+rVV10, and partly on a structure that a learned potential relaxed, and DFT didn't.", "In our tests on compounds of Rh, Ir, Pd, Pt or Au with oxygen or a halogen, so narrow a gap in r²SCAN+rVV10 was typically 45 to 65% narrower than HSE06's, which may itself be too wide."]}, "run_times": {"this_property": ["r²SCAN+rVV10 relaxation in a fixed cell, 5 runs (10 atoms, 5×5×5 k-mesh): from 8 s (1 step) to 21 s (3 steps) on 16 vCPUs (AMD EPYC), summing to 67 s.", "r²SCAN+rVV10 single point with band energies, 3 runs (10 atoms, 75 k-points, bands at 35 k-points): 7 to 16 s each on 16 vCPUs (AMD EPYC), summing to 37 s.", "Together these used 28 vCPU-minutes."]}}